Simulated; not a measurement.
{"formula": "CoBr2", "space_group": "P-3m1", "property": "surface energy and band edges", "of": {"face": "(0 0 0 1)", "termination": "Br, with Co at 1.44 Å beneath it as cut"}, "method": {"name": "r²SCAN+U+rVV10 (U = 2.3 eV on Co) on a slab, with HSE06 for the band edges that are marked so", "program": "dft", "known_error": "Magnets with a gap are untested, and on ten faces of other crystals ionisation energies were on average 0.8 eV too low in r²SCAN and 0.4 eV off in HSE06, and up to 1.7 and 1.1 too low. No slab in those tests had a U."}, "notes": ["The slab was started in the crystal's magnetic order, and no other was tried at the face.", "Layers, chains or molecules can stay where the learned potential left them, with forces under the limit, so the outer atoms' moves are unsure.", "The moments are sizes, for each element's outermost atoms, however deep those lie. Each is within a sphere whose radius is about 0.4 of its atom's shortest bond, so a change in that bond at the face changes the value by that alone.", "The cut breaks no bond between nearest neighbours.", "In the slab's middle, the orbitals that have a U started from the crystal's own filling. Near its faces they went on from a thinner slab's, which had started from that too. The free atoms were slightly shaken. The outer ions' other fillings weren't searched, and one may lie lower.", "The slab is bare and stoichiometric. A learned potential (PET-OMat) chose its cut and starting positions, from which r²SCAN+U+rVV10 relaxed it, with its middle held. A reconstruction may have been missed.", "The remaining notes are on the crystal's structure and ground state.", "In our tests on five chlorides and bromides, the gap in r²SCAN with a U was up to 1.5 eV too narrow.", "r²SCAN+U+rVV10 can choose the wrong magnetic order, or give one to a crystal that really has none."], "caution": "Some of these results are doubtful; see the notes after them.", "structure": {"cell": {"a": 3.745, "c": 6.101}, "sites": [["Co", "1a", 0, 0, 0], ["Br", "2d", "1/3", "2/3", 0.2356]], "relaxed_in": "r²SCAN+U+rVV10 (U = 2.3 eV on Co)", "starting_structure": "a calculated one from the Materials Project", "slab": {"atoms": 12, "thickness_A": 24.4, "surface_cell": {"a": 3.74, "b": 3.74, "gamma": 120.0}}}, "values": {"surface_energy_J_per_m2": 0.12, "cleavage_energy_meV_per_A2": 15.0, "ionisation_energy_eV": 7.06, "electron_affinity_eV": 4.4, "ionisation_energy_hse06_eV": 7.47, "electron_affinity_hse06_eV": 3.93, "gap_at_face_eV": 2.66, "tensile_surface_stress_averaged_over_directions_N_per_m": 0.0, "outer_atoms_move_out_from_slab_middle_A": {"Br": 0.01}, "moment_within_spheres_of_topmost_atoms_μB": {"Co": 2.67}, "their_moment_within_spheres_in_the_crystal_μB": {"Co": 2.66}}, "ground_state": {"method": "r²SCAN+U+rVV10", "program": "dft", "energy_above_hull_meV_per_atom": 0, "magnetic_order": "antiferromagnetic"}, "notes_on_the_results": {"notes": ["In HSE06 the crystal and the slab may have their open shells in different states, so its band edges are less sure."]}, "run_times": {"this_property": ["The learned potential PET-OMat, first guess at the structure, which DFT may not use (6 atoms): 12 s on 4 vCPUs (AMD EPYC).", "The learned potential PET-OMat, screening and relaxations of candidate slabs, 3 runs (at most 96 atoms): from 32 s (1 face) to 2.4 min (12 faces) on 16 vCPUs (AMD EPYC), summing to 3.8 min.", "r²SCAN+U+rVV10 relaxation in a fixed cell, 12 runs (spin-polarised): from 11 s (6 atoms, 25 k-points, cell with vacuum, 4 steps) to 6.0 min (48 atoms, 6 k-points, cell with vacuum, 5 steps) on 16 vCPUs (AMD EPYC), summing to 18 min.", "r²SCAN+U+rVV10 single point, 5 runs (6 atoms, spin-polarised): from 7 s (72 k-points) to 18 s (36 k-points, cell with vacuum) on 4 vCPUs (AMD EPYC), summing to 62 s.", "r²SCAN+U+rVV10 single point, 11 runs (spin-polarised): from 7 s (12 atoms, 54 k-points) to 2.1 min (72 atoms, 6 k-points, cell with vacuum) on 16 vCPUs (AMD EPYC), summing to 7.5 min.", "r²SCAN+U+rVV10 single point with band energies, 4 runs (spin-polarised, cell with vacuum): from 26 s (12 atoms, 36 k-points, bands at 56 k-points) to 5.9 min (72 atoms, 6 k-points, bands at 17 k-points) on 16 vCPUs (AMD EPYC), summing to 12 min.", "r²SCAN+U+rVV10 single point with band energies (6 atoms, 72 k-points, bands at 1 k-point, spin-polarised): 8 s on 4 vCPUs (AMD EPYC).", "HSE06 single point with band energies (6 atoms, 72 k-points, bands at 1 k-point, spin-polarised): 12 s on 16 vCPUs (AMD EPYC).", "HSE06 single point, 3 runs (spin-polarised, cell with vacuum): from 2.2 min (6 atoms, 16 k-points) to 19 min (24 atoms, 4 k-points) on 16 vCPUs (AMD EPYC), summing to 40 min.", "HSE06 single point, with its SCF unconverged, 2 runs (48 atoms, 2 k-points, spin-polarised, cell with vacuum): 12 to 16 min each on 16 vCPUs (AMD EPYC).", "Together these used 29 vCPU-hours.", "These runs were for 4 cuts of its faces together."]}}